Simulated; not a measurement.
{"formula": "La2AgIrO6", "space_group": "R-3", "property": "electric field gradients and quadrupole couplings", "method": {"name": "r²SCAN", "program": "dft", "known_error": "These runs use the DFT code's usual PAW data, as the ground state did."}, "notes": ["The gradients are for atoms at rest. Vzz is the tensor's principal value of largest size. A coupling is the size of eQVzz/h, for the isotope's tabulated quadrupole moment Q (Stone, IAEA, INDC(NDS)-0833, 2021).", "Spin–orbit coupling is left out, which can move the gradients at and beside Ir. In our tests it moved some heavy elements' by next to nothing, and Bi's in Bi₂Se₃ by over half.", "The gradients are those of the magnetic state, whose order, uneven filling of the orbitals or slight distortion can give a site a gradient or an asymmetry that the structure's symmetry forbids. Where it makes a site's atoms differ, the largest is given. An NQR line leaves out the hyperfine field of that order, which would split it.", "The gradient at Ir depends on how its open d shell is filled, which spin–orbit coupling, left out here, can change. In our tests on four salts of Fe with nearly degenerate d orbitals, the splittings were mostly 1.6 to 3 times too large.", "The remaining notes are on the crystal's structure and ground state.", "The magnetic orders were compared without spin–orbit coupling, which is strong on Ir, and can change which is lowest.", "r²SCAN can choose the wrong magnetic order, or give one to a crystal that really has none."], "caution": "The crystal's structure or ground state is in some doubt; see the notes after the results.", "structure": {"cell": {"a": 6.017, "c": 13.226}, "sites": [["Ag", "3a", 0, 0, 0], ["La", "6c", 0, 0, 0.2594], ["Ir", "3b", 0, 0, 0.5], ["O", "18f", 0.0348, 0.288, 0.5832]], "relaxed_in": "r²SCAN", "starting_structure": "a calculated one from the Alexandria database"}, "values": {"sites": {"Ag": {"Vzz_1e21_V_per_m2": 7.32, "asymmetry": 0.03}, "La": {"Vzz_1e21_V_per_m2": 14.6, "asymmetry": 0.02, "isotope": "139La", "quadrupole_coupling_size_MHz": 73.0, "highest_NQR_line_MHz": 15.6}, "Ir": {"Vzz_1e21_V_per_m2": -29.4, "asymmetry": 0.08, "Vzz_axis": "along c", "isotope": "191Ir", "quadrupole_coupling_size_MHz": 579, "highest_NQR_line_MHz": 290}, "O": {"Vzz_1e21_V_per_m2": 7.87, "asymmetry": 0.32, "isotope": "17O", "quadrupole_coupling_size_MHz": 4.87, "highest_NQR_line_MHz": 1.43}}}, "ground_state": {"method": "r²SCAN", "program": "dft", "energy_above_hull_meV_per_atom": 62, "magnetic_order": "antiferromagnetic"}, "notes_on_the_results": {"notes": ["By Löwdin's projections in the DFT code, Ir's d orbitals hold 6.80 electrons, and dxy + dx²−y² − (dxz + dyz)/2 − dz² is −0.43, with z along the axis of Vzz. These counts move charge from anions to cations, so they compare only between sites with like neighbours, and to about 0.03 electron. A positive imbalance makes Vzz more positive, but uneven p orbitals, which aren't counted, often outweigh it.", "The gradient at Ir is less sure than the known error says.", "The remaining notes are on the crystal's structure and ground state.", "Without a U, the gap in r²SCAN of a compound with moments on an open d shell can be several times too narrow.", "We don't give the band gap with spin–orbit coupling, which is in doubt."]}, "run_times": {"this_property": ["r²SCAN single point with electric field gradients (20 atoms, 200 k-points, spin-polarised): 66 s on 16 vCPUs (Intel Xeon).", "r²SCAN single point (20 atoms, 200 k-points, spin-polarised): 83 s on 16 vCPUs (AMD EPYC).", "Together these used 40 vCPU-minutes."]}}